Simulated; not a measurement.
{"formula": "SrNi", "space_group": "P6_3/mmc", "property": "relaxed structure and formation energy", "method": {"name": "r²SCAN+rVV10", "program": "dft", "known_error": "On layered crystals in our tests, it missed measured formation enthalpies by 0.08 eV per atom and volumes by 1.9% on average. Its competing phases and elements may have used any of our builds. Put on one zero, their energies agreed within 0.13 meV per atom in nine of ten, but about one magnetic run in fifty ended in another state."}, "notes": ["A learned potential took the relaxation's first steps, and DFT finished it. No distortion of lower symmetry was looked for, except any that an order of spins or orbitals brings, so the crystal may be unstable against one.", "The hull is built from a list of measured and predicted phases of these elements, in the same method. Most of those were relaxed by a learned potential and then loosely by DFT, which in a few left the potential's cell as it was.", "In our tests the cohesive energies of 22 transition metals missed by 0.4 eV per atom on average, and a compound carries its elements' errors in proportion.", "The states at the Fermi level are averaged over about 0.1 eV.", "A label such as Ni1 counts that element's sites, in the structure's order."], "caution": "Some of these results are doubtful; see the notes after them.", "values": {"formation_energy_eV_per_atom": -0.012, "energy_above_hull_meV_per_atom": 8, "cohesive_energy_eV_per_atom": 3.44, "band_gap_eV": 0.0, "states_at_fermi_level_per_eV_per_atom": 0.45, "unenhanced_sommerfeld_coefficient_mJ_per_K2_per_mol_of_atoms": 1.05, "density_g_per_cm3": 4.32, "volume_Å3_per_atom": 28.13, "magnetic_order": "antiferromagnetic", "kind_of_order_is_decided_in_this_method": false, "net_moment_μB_per_formula_unit": 0.0, "dimensions_of_bonding": 2, "is_polar": false, "nearest_neighbours_Å": {"Ni–Ni": 2.34, "Sr–Ni": 3.08}, "neighbours": {"Sr": "6 Ni at 3.08 Å", "Ni1": "3 Ni at 2.34 Å and 6 Sr at 3.08 Å", "Ni2": "3 Ni at 2.34 Å and 6 Sr at 3.08 Å"}, "lowest_mixture_of_other_formulas": [{"formula": "Sr2Ni3", "space_group": "P-3m1", "share_of_atoms": 0.833, "formation_energy_eV_per_atom": -0.024, "structure_is_from": "OQMD"}, {"formula": "Sr", "share_of_atoms": 0.167}], "energy_above_that_mixture_meV_per_atom": 8}, "structure": {"cell": {"a": 4.05, "c": 15.84}, "sites": [["Sr", "4f", "1/3", "2/3", 0.6234], ["Ni", "2b", 0, 0, 0.25], ["Ni", "2c", "1/3", "2/3", 0.25]], "relaxed_in": "r²SCAN+rVV10", "before_relaxation": {"source": "a calculated one from the Open Quantum Materials Database", "space_group": "P6_3/mmc", "cell": {"a": 4.1, "c": 15.764}, "sites": [["Sr", "4f", "1/3", "2/3", 0.6226], ["Ni", "2b", 0, 0, 0.25], ["Ni", "2c", "1/3", "2/3", 0.25]]}}, "notes_on_the_results": {"notes": ["The strongest bonds, judged by their lengths, form layers, and the shortest contact between those is Sr–Sr at 4.56 Å.", "The formation energy is relative to fcc Sr (ferromagnetic in r²SCAN+rVV10, unlike the real metal; the moments lower that metal by about 8 meV per Sr atom) and ferromagnetic fcc Ni.", "Estimates put some other structures of this formula higher. They rest on stored DFT results in the DFT code's r²SCAN, shifted by a fit to the scale of the DFT code's r²SCAN+rVV10. Only the shift depends on structures that a learned potential relaxed. The nearest are in space groups Cmcm and Pnma, and are estimated to lie about 75 and 75 meV per atom higher.", "The relaxed crystal is itself among the listed phases, one from OQMD.", "The magnetic order is undecided, since the lowest states are too close to rank with confidence. DFT often gives a metal weak moments that the real one lacks, so this one's may not be real."]}, "run_times": {"relaxation_and_ground_state": ["The learned potential PET-OMat, first guess at the structure, which DFT may not use (8 atoms): 8 s on 4 vCPUs (AMD EPYC).", "r²SCAN+rVV10 single point, 10 runs (8 atoms): from 8 s (243 k-points, light settings) to 38 s (72 k-points, spin-polarised) on 4 vCPUs, summing to 3.2 min.", "r²SCAN+rVV10 single point, 9 runs (spin-polarised, light settings): from 8 s (8 atoms, 400 k-points) to 31 s (16 atoms, 200 k-points) on 16 vCPUs (AMD EPYC), summing to 2.7 min.", "r²SCAN+rVV10 relaxation, 3 runs (8 atoms, spin-polarised): from 18 s (243 k-points, 6 steps) to 44 s (576 k-points, 5 steps) on 16 vCPUs, summing to 81 s.", "r²SCAN+rVV10 single point with band energies (8 atoms, 576 k-points, bands at 108 k-points, spin-polarised): 33 s on 16 vCPUs (AMD EPYC).", "Together these used 86 vCPU-minutes."]}}